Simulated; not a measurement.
{"formula": "C20H28CuN10O8", "space_group": "P-1", "property": "effective masses", "method": {"name": "r²SCAN+rVV10 without spin–orbit coupling or phonons, as the bare bands' conductivity masses, averaged over each edge's carriers at 300 K", "program": "The DFT code and BoltzTraP2 26.3.1", "known_error": "We have no test on magnets or on bands as narrow as its electrons' and holes', whose masses depend strongly on the functional, and whose real carriers often hop as small polarons."}, "notes": ["A carrier's mass is the harmonic mean over directions.", "The distance to the next band is the least at one k-point, among the states within 0.1 eV of the edge.", "A density-of-states mass is that of one band with both spins which would hold as many carriers.", "The moments are held in their order, which a real crystal may have lost at 300 K. Another order, even of nearly the same energy, can halve or double a heavy mass.", "Values are capped at 50 mₑ. A heavier mass is only rough, and the interpolation's noise can make it far too light.", "Coordinates of k are in the reciprocal axes of the conventional cell.", "The remaining notes are on the crystal's structure and ground state.", "Without a U, the gap in r²SCAN+rVV10 of a compound with moments on an open d shell can be several times too narrow.", "r²SCAN+rVV10 can choose the wrong magnetic order, or give one to a crystal that really has none."], "caution": "Some of these results are doubtful; see the notes after them.", "structure": {"cell": {"a": 8.407, "b": 8.717, "c": 10.203, "alpha": 83.81, "beta": 66.08, "gamma": 61.66}, "sites": [["Cu", "1a", 0, 0, 0], ["C", "2i", 0.0623, 0.0424, 0.691], ["C", "2i", 0.1083, 0.1399, 0.5823], ["C", "2i", 0.1087, 0.2286, 0.7766], ["C", "2i", 0.2062, 0.3762, 0.5539], ["C", "2i", 0.2809, 0.6192, 0.9046], ["C", "2i", 0.4182, 0.3163, 0.5287], ["C", "2i", 0.4011, 0.7353, 0.3276], ["C", "2i", 0.4385, 0.7706, 0.8524], ["C", "2i", 0.4225, 0.402, 0.1825], ["C", "2i", 0.4401, 0.6843, 0.1764], ["O", "2i", 0.1109, 0.3713, 0.085], ["O", "2i", 0.1439, 0.2208, 0.265], ["O", "2i", 0.1985, 0.0936, 0.0678], ["O", "2i", 0.4136, 0.3488, 0.6633], ["N", "2i", 0.062, 0.0999, 0.8115], ["N", "2i", 0.1369, 0.2571, 0.638], ["N", "2i", 0.1511, 0.2289, 0.1389], ["N", "2i", 0.254, 0.7817, 0.9079], ["N", "2i", 0.4752, 0.5044, 0.8511], ["H", "2i", 0.0242, 0.9401, 0.6924], ["H", "2i", 0.1217, 0.1395, 0.4727], ["H", "2i", 0.1235, 0.301, 0.8463], ["H", "2i", 0.1109, 0.5078, 0.6118], ["H", "2i", 0.1675, 0.5801, 0.9378], ["H", "2i", 0.1941, 0.3764, 0.4516], ["H", "2i", 0.2639, 0.4648, 0.2203], ["H", "2i", 0.3046, 0.7493, 0.1587], ["H", "2i", 0.2975, 0.6951, 0.4091], ["H", "2i", 0.3354, 0.8783, 0.344], ["H", "2i", 0.4574, 0.8854, 0.8468], ["H", "2i", 0.4541, 0.2769, 0.9011], ["H", "2i", 0.4794, 0.3891, 0.447], ["H", "2i", 0.5106, 0.1763, 0.4892]], "relaxed_in": "r²SCAN+rVV10", "starting_structure": "a measured one from the Crystallography Open Database"}, "values": {"electron_mass_mₑ": "over 50", "electron_masses_by_direction_mₑ": {"along [01−1]": "over 50", "at 16° from [011]": "over 50", "at 14° from the normal to the bc plane": "over 50"}, "electron_density_of_states_mass_mₑ": 15, "effective_density_of_conduction_states_at_300_K_per_cm3": 1.5e+21, "conduction_bottom_at": "zone-boundary point k = (0, 0.5, 0)", "distance_to_the_next_conduction_band_of_its_spin_eV": 1.56, "distance_to_the_conduction_bottom_of_the_other_spin_eV": 1.57, "hole_mass_mₑ": "over 50", "hole_masses_by_direction_mₑ": {"along [01−1]": "over 50", "at 14° from [1−1−1]": "over 50", "at 9° from a": "over 50"}, "hole_density_of_states_mass_mₑ": 15, "effective_density_of_valence_states_at_300_K_per_cm3": 1.4e+21, "valence_top_at": "zone-boundary point k = (0.5, 0, 0)", "distance_to_the_next_valence_band_of_its_spin_eV": 0.35, "distance_to_the_valence_top_of_the_other_spin_eV": 0.29}, "ground_state": {"method": "r²SCAN+rVV10", "program": "dft", "energy_above_hull_meV_per_atom": 336, "magnetic_order": "ferromagnetic", "kind_of_order_is_decided_in_this_method": false}, "notes_on_the_results": {"notes": ["Electrons, whose edge lies at the zone-boundary point k = (0, 0.5, 0): 1100 mₑ along [01−1], 11000 at 16° from [011] and 38000 at 14° from the normal to the bc plane, with a harmonic mean of 2800. Their density-of-states mass, that of one band with both spins which would hold as many carriers as all their valleys do, is 15.3 mₑ. At the edge's own wavevector, the next band of its spin lies 1.59 eV higher. Among the states within 0.1 eV of the edge, that vertical distance falls to about 1.56 eV. The other spin's edge lies about 1.57 eV higher.", "Holes, whose edge lies at the zone-boundary point k = (0.5, 0, 0): 420 mₑ along [01−1], 2500 at 14° from [1−1−1] and 40000 at 9° from a, with a harmonic mean of 1100. Their density-of-states mass, that of one band with both spins which would hold as many carriers as all their valleys do, is 14.9 mₑ. At the edge's own wavevector, the next band of its spin lies 0.38 eV lower. Among the states within 0.1 eV of the edge, that vertical distance falls to about 0.35 eV. The other spin's edge lies about 0.29 eV lower.", "HSE06 puts the valence top at zone-boundary point k = (0, 0.5, 0), so the holes' masses may differ from these.", "The gap of these bands, 2.02 eV, is well under HSE06's, 4.25, but HSE06 can overstate the gaps of such compounds, so either may be the nearer.", "The remaining notes are on the crystal's structure and ground state.", "Its volume ends 6% smaller than in the measured structure from which it began. The calculation leaves out thermal and zero-point expansion.", "The magnetic order is undecided, since the lowest states are too close to rank with confidence. The spins lie 8.4 Å or more apart and hardly couple, so they would be paramagnetic at all but the lowest temperatures."]}, "run_times": {"this_property": ["r²SCAN+rVV10 single point with band energies, 5 runs (67 atoms, 80 k-points, spin-polarised): from 60 s (bands at 1 k-point) to 2.8 min (bands at 320 k-points) on 16 vCPUs (AMD EPYC), summing to 9.0 min.", "BoltzTraP2, band interpolation and Boltzmann transport (67 atoms, 6 bands, 51 irreducible k-points): 2 s on 4 vCPUs (Intel Xeon).", "Together these used 2.4 vCPU-hours."]}}